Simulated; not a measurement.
{"fragment": "Cl", "formula": "Cl", "covered_by": "CO*, 10 in the cell, or 8.6 a nm²", "face": "NiSi(111)", "about": "Part of a network of reactions for the thermal atomic layer deposition of NiSi on itself. The slab was cut from the crystal at rev-vdW-DF2's lattice (a = 5.156, b = 3.364, c = 5.600 Å), and is 8.2 Å thick, with its lowest 57% of atoms held and Ni and Si outermost. In rev-vdW-DF2 it had the lowest surface energy, by only 1 to 3%, of 39 endings of 9 low-index faces that aren't polar, each in its smallest cell, at chemical potentials midway between those of the film's equilibria with its two neighbouring solids. In rev-vdW-DF2's tests of this slab with Cl, CO and an adatom, a finer k-mesh than the energies' moved an energy of adsorption by up to 0.01 eV (0.8%), a wider cell (where the site was the same) by 0.009 eV (0.7%), and more held layers by 0.03 eV (2.3%), where the percentages are of those energies' mean size.", "method": "Plane-wave PAW DFT in our DFT code. rev-vdW-DF2 made the structures and vibrations, from starts that learned potentials proposed, and r²SCAN+rVV10, optB88-vdW and RPBE are single points on those structures. optB88-vdW is close kin to rev-vdW-DF2, so their agreement shows little. RPBE has no dispersion, so it binds large fragments too weakly, to the slab and to each other. A star marks what is adsorbed. Energies are electronic, with no zero-point energy unless they say so. PET-MAD ran with D3 dispersion. The slab is Ni42Si48, with its lowest 51 atoms held, in a cell of 1.16 nm² by 25 Å, with a dipole correction. Its k-mesh is 2×2 shifted for structures and 3×3 shifted for energies, which are extrapolated from a Gaussian smearing of 0.2 eV. Each energy had a search for lower electronic states. rev-vdW-DF2's also tested for a magnet, and the other methods have spin only where it found one. In a bond or a structure the slab's atoms are marked (s) and the layer's (l), and z is from the slab's highest atom under the layer alone. Atoms count as bonded within 1.22 times the sum of their covalent radii plus 0.1 Å, and hollows of different stacking aren't told apart. Wavenumbers are with the slab held still, so by the reduced mass the stretch of a bond to one of its atoms is too low, by up to about half where that atom is much the lighter. The layer is held still too, so the stretch of a heavy atom's bond to one of its light atoms can be several times too low. The layer's copies are spectators, and whatever the equation names is added to them. Every structure has that same count, which stay whole on the slab but are arranged anew, and its energy is taken against the layer alone, as its own search arranged it, which needn't be the lowest way. What is added can squeeze the spectators into the rest of a small cell, which can cost more than on a wide face at this coverage. Only a metal atom that is added, bare or in a complex, may bond to spectators, and not if one of its ligands is their like. Any other bond to one counts as another species, and so as another step. Whether such a layer would form, or last at a process's temperature, isn't tested here.", "the_layer_alone_in_rev-vdW-DF2": {"copies_by_their_bonds": {"C to 1 Ni": 6, "C to 2 Si": 2, "C to 1 Ni and 3 Si; O to 1 Si": 2}, "it_rebuilds_the_face": "It moves atoms of the slab by up to about 0.8 Å."}, "known_errors": ["Against 9 binding energies of H, O and small molecules on Ru, Rh and Ir, derived from measurements, the mean absolute error was 0.33 eV (29% of the mean size) in rev-vdW-DF2, 0.49 (43%) in r²SCAN+rVV10, 0.33 (29%) in optB88-vdW and 0.29 (25%) in RPBE. In rev-vdW-DF2, all of them were too strong. RPBE's error is mostly that of NH₃ and two alkanes, which it binds too weakly or not at all. In rev-vdW-DF2, 7 differences between them of over 0.2 eV (0.61 on average) were 25% off, and 100% had the right sign. So rev-vdW-DF2 missed our pass mark (0.2 eV and 25%, with differences under 50% off and 85% right in sign). Trends between faces are barely tested. No measured case had a halogen, a precursor or a large ligand, or was on Mo or a compound.", "That check is of clean faces. Among spectators only two values were checked, water's binding among O on Ru and CO's barrier to burning among O on Rh (with 0.44 of a layer, against the measured 0.5), and the mean absolute error was 0.18 eV (20% of the mean size) in rev-vdW-DF2, 0.33 (37%) in r²SCAN+rVV10, 0.18 (21%) in optB88-vdW and 0.27 (30%) in RPBE. These are too few for a pass.", "A lower arrangement may exist. A fragment that is no step's reactant has seldom had such a start.", "Of 161 random states and tops on covered faces, a search twice as long from another seed found one lower by over 0.1 eV for 29 (18%), by 1.12 eV at most, and only a higher one for 25. It found one for 1 of the 2 that had none.", "In 14 random cases with no spin in the narrower cells, VASP's r²SCAN+rVV10 gave the saddles' heights over their two ends within 0.008 eV of this program's on average (1.0% of their mean size), and 0.04 eV at worst."], "search": "The learned potential PET-MAD relaxed 118 starts, and then 64 changes to the lowest. Some were set aside, as two spectators came within bonding distance (2 starts); one of the slab's atoms left its site (1 start). Another learned potential relaxed the lowest again. DFT relaxed 3 of the proposed structures.", "reaction": "Cl(g) → Cl*", "its_energy_eV": {"covered": {"rev-vdW-DF2": -3.43, "r²SCAN+rVV10": -3.42, "optB88-vdW": -3.41, "RPBE": -2.89, "range": "0.54 eV, 16% of their mean size (0.02 eV without RPBE)", "signs": "agree"}, "clean": {"rev-vdW-DF2": -3.84, "r²SCAN+rVV10": -3.98, "optB88-vdW": -3.82, "RPBE": -3.45}}, "rise_from_the_clean_face_eV": {"rev-vdW-DF2": 0.41, "r²SCAN+rVV10": 0.55, "optB88-vdW": 0.41, "RPBE": 0.56, "range": "0.15 eV, 31% of their mean size (0.14 eV without RPBE)", "signs": "agree"}, "in_rev-vdW-DF2": {"bonded": "Cl to 1 Si", "bonded_on_the_clean_face": "Cl to 1 Si", "bonds_to_the_slab_Å": {"Cl1–Si(s)": [2.1]}, "bader_charge_e": -0.71, "work_function_eV": {"the_layer_alone": 5.61, "with_it": 5.72}, "to_the_nearest_spectators_Å": ["Cl1–C(l) 3.22", "Cl1–C(l) 3.24", "Cl1–C(l) 3.27"], "structure_Å": "Cl1 0.00 0.00 1.87; Si(s) 0.65 -0.47 -0.07; C(l) 3.05 0.76 1.19; C(l) 1.72 -2.73 1.57; C(l) -1.63 -2.64 0.85"}, "notes_on_the_results": {"doubts": ["Cl*, with the layer, moves an atom of the slab by about 0.79 Å, so it doesn't simply lie on the face as that was cut."]}, "run_times": ["a search for a fragment's layers with the learned potential PET-MAD (132 atoms): 4,384 s on 16 vCPUs (AMD EPYC).", "anneals by molecular dynamics, and relaxations with a learned potential, and not DFT (110 atoms): 133 s on one shared H100.", "relaxations with a learned potential, and not DFT, 2 runs (110 to 111 atoms): 2 s each on one shared H100.", "rev-vdW-DF2 relaxation of a slab in our DFT code, 8 runs (110 to 111 atoms): 96 to 243 s each on 16 vCPUs (AMD EPYC, Intel Xeon).", "rev-vdW-DF2 single point on a slab in our DFT code, with a search for lower electronic states, 3 runs (110 to 111 atoms): 34 to 464 s each on 16 vCPUs (AMD EPYC, Intel Xeon).", "a search for a fragment's poses with the learned potential PET-MAD (91 atoms): 114 s on 16 vCPUs (AMD EPYC).", "a search for a fragment's poses among spectators with the learned potential PET-MAD (111 atoms): 620 s on 16 vCPUs (AMD EPYC).", "r²SCAN+rVV10 single point on a slab in our DFT code, with a search for lower electronic states, 2 runs (110 to 111 atoms): 182 to 274 s each on 16 vCPUs (AMD EPYC, Intel Xeon).", "optB88-vdW single point on a slab in our DFT code, with a search for lower electronic states, 2 runs (110 to 111 atoms): 76 to 83 s each on 16 vCPUs (AMD EPYC).", "RPBE single point on a slab in our DFT code, with a search for lower electronic states, 2 runs (110 to 111 atoms): 45 to 71 s each on 16 vCPUs (AMD EPYC, Intel Xeon).", "rev-vdW-DF2 force constants of an adsorbate by finite differences in our DFT code (111 atoms): 105 s on 16 vCPUs (AMD EPYC)."]}